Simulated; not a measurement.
{"formula": "Pb2GeS4", "space_group": "P2_1/c", "property": "large polarons", "method": {"name": "r²SCAN+rVV10, by Fröhlich's model and Feynman's solution of it, from the band masses, the Born charges and the vibrations at Γ, with the response to a field in r²SCAN", "program": "dft", "known_error": "In our tests on six simple semiconductors and halides, the electrons' coupling lay within 20% of the value that follows from measurements in five (listed by Devreese, arXiv:cond-mat/0004497) and was half of it in CuCl (whose measured phonon we took from memory), and holes, edges of d or f bands and compounds of Pb, Bi or Po weren't tested."}, "notes": ["Spin–orbit coupling is left out. Where an edge is made of the levels of Pb, other than s levels, it can change that carrier's mass severalfold, and the other values change with the mass.", "Masses are in electron masses, at the polar phonons' energy from each band edge, and α is the Fröhlich coupling. The model leaves out short-range forces, which can trap a carrier whatever its α.", "Here k is in the reciprocal vectors of the cell that is given.", "The remaining notes are on the crystal's structure and ground state.", "The gap in r²SCAN+rVV10 is typically 20 to 30% too narrow, by our tests.", "With spin–orbit coupling a gap in r²SCAN+rVV10 is usually too narrow, so it needn't be nearer the real one than the gap without."], "caution": "The crystal's structure or ground state is in some doubt; see the notes after the results.", "structure": {"cell": {"a": 7.966, "b": 9.04, "c": 10.878, "beta": 114.25}, "sites": [["Pb", "4e", 0.0387, 0.1768, 0.3406], ["Pb", "4e", 0.407, 0.0611, 0.1523], ["Ge", "4e", 0.286, 0.6892, 0.9941], ["S", "4e", 0.0811, 0.632, 0.4422], ["S", "4e", 0.2301, 0.5891, 0.7961], ["S", "4e", 0.2481, 0.5157, 0.1258], ["S", "4e", 0.4433, 0.2022, 0.8993]], "relaxed_in": "r²SCAN+rVV10", "starting_structure": "a measured one from the Crystallography Open Database"}, "values": {"electron_frohlich_coupling": 2.08, "electron_polaron_binding_meV": 49, "electron_polaron_mass_m_e": 1.1, "hole_frohlich_coupling": 2.27, "hole_polaron_binding_meV": 54, "hole_polaron_mass_m_e": 1.4, "mean_longitudinal_polar_phonon_meV": 23}, "ground_state": {"method": "r²SCAN+rVV10", "program": "dft", "energy_above_hull_meV_per_atom": 0, "magnetic_order": "none"}, "notes_on_the_results": {"notes": ["ε∞ is 7.53 and ε₀ is 26.1, and 1/ε∞ − 1/ε₀, as a mean over directions, is 0.0940. The longitudinal polar modes that screen most lie between 14 and 50 meV. One mean stands for them only roughly.", "Electrons, at a point near k = (0.14, 0.02, −0.13): the conductivity mass is 0.65, and α uses ⟨√m⟩² = 0.76. Summed over the polar modes, α is 2.08, and with a mean phonon of 23 meV the length √(ħ/2mω) is 14.8 Å. The polaron is bound by 48.9 meV, and its mass is 1.1. With the band's anisotropy, the coupling is taken to add to the polaron's mass as α = 2.60 would in a round band. By direction and band, the masses run from about 0.31 to 2.3 or more, so one mass stands for them only roughly.", "Holes, at the zone-boundary point k = (0.5, 0, 0): the conductivity mass is 0.83, and α uses ⟨√m⟩² = 0.93. Summed over the polar modes, α is 2.27, and with a mean phonon of 23 meV the length √(ħ/2mω) is 13.4 Å. The polaron is bound by 54.0 meV, and its mass is 1.4. With the band's anisotropy, the coupling is taken to add to the polaron's mass as α = 2.61 would in a round band. By direction and band, the masses run from about 0.48 to 2.4 or more, so one mass stands for them only roughly.", "The remaining notes are on the crystal's structure and ground state.", "The ground state's band edges weren't searched for again with spin–orbit coupling, so its gap with that may be too wide."]}, "run_times": {"this_property": ["r²SCAN+rVV10 finite-difference Γ-point phonons with their ground state (28 atoms, 24 k-points): 7.4 min on 16 vCPUs (Intel Xeon).", "r²SCAN DFPT permittivity and Born charges with their ground state (28 atoms, 24 k-points, further k-points of its own for the field's response): 1.7 min on 16 vCPUs (Intel Xeon).", "r²SCAN+rVV10 single point with band energies, 3 runs (28 atoms, 16 k-points): from 14 s (bands at 1 k-point) to 99 s (bands at 393 k-points) on 16 vCPUs (Intel Xeon), summing to 2.5 min.", "Together these used 3.1 vCPU-hours."]}}